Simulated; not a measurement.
{"formula": "MgHgSe2", "space_group": "Cm", "property": "piezoelectric response", "method": {"name": "r²SCAN+rVV10, from the Berry phases and stresses of strained cells, the Born charges and the vibrations at Γ, at 0 K, with the response to a field in r²SCAN", "program": "dft", "known_error": "In our tests of r²SCAN on three crystals like wurtzite, d₃₃ was 2 to 20% from the measured one, and a soft crystal's coefficients, or those whose electrons' and atoms' parts largely cancel, can be much further off."}, "notes": ["The coefficients are the independent ones of one domain, in Voigt's notation, with x along a and y in the plane of a and b. e is for a held strain, and d for a free crystal. Both change sign in the inverted crystal.", "The values leave out spin–orbit coupling.", "The remaining notes are on the crystal's structure and ground state.", "Without spin–orbit coupling, a narrow gap in r²SCAN+rVV10 of a compound of Sb, Te, Hg or Tl can be too wide as well as too narrow."], "caution": "Some of these results are doubtful; see the notes after them.", "structure": {"cell": {"a": 14.17, "b": 4.289, "c": 7.339, "beta": 100.29}, "sites": [["Mg", "2a", 0, 0, 0], ["Mg", "2a", 0.2525, 0, 0.7483], ["Hg", "2a", 0.5027, 0, 0.5032], ["Hg", "2a", 0.75, 0, 0.2372], ["Se", "2a", 0.0693, 0, 0.7], ["Se", "2a", 0.3118, 0, 0.4379], ["Se", "2a", 0.5585, 0, 0.1754], ["Se", "2a", 0.8164, 0, 0.9197]], "relaxed_in": "r²SCAN+rVV10", "starting_structure": "a calculated one from the Alexandria database"}, "values": {"largest_longitudinal_e_C_per_m2": 0.36, "largest_longitudinal_d_pC_per_N": 8.3, "largest_shear_d_pC_per_N": 14.5, "size_of_hydrostatic_d_pC_per_N": 0.6, "largest_longitudinal_g_mV_m_per_N": 79.1, "largest_thickness_coupling_k2_percent": 1.6, "largest_shear_thickness_coupling_k2_percent": 4.0, "largest_clamped_film_e31f_C_per_m2": 0.39, "largest_harvesting_figure_GPa": 1.3, "e_C_per_m2": {"e11": -0.27, "e12": 0.18, "e13": 0.18, "e15": -0.14, "e24": 0.26, "e26": 0.14, "e31": -0.12, "e32": 0.3, "e33": -0.17, "e35": 0.18}, "d_pC_per_N": {"d11": -6.4, "d12": 4.5, "d13": 2.5, "d15": -8.1, "d24": 11.2, "d26": 7.7, "d31": -2.6, "d32": 7.3, "d33": -4.8, "d35": 7.2}, "elastic_constants_GPa": {"C11": 79.7, "C12": 35.9, "C13": 39.0, "C22": 77.4, "C23": 44.0, "C33": 68.3, "C44": 19.3, "C55": 15.5, "C66": 10.9, "C15": 2.3, "C25": 5.4, "C35": -7.8, "C46": 5.2}}, "ground_state": {"method": "r²SCAN+rVV10", "program": "dft", "energy_above_hull_meV_per_atom": 35, "magnetic_order": "none"}, "notes_on_the_results": {"notes": ["The longitudinal e is largest in size along (x, y, z) = (−0.50, 0.00, 0.87), at −0.36 C/m². Of that, +0.74 comes from the electrons with the atoms held, and −1.10 from the atoms' shifts.", "A plate's most nearly longitudinal thickness vibration has a coupling k² of up to 1.6%, with the plate's normal along (x, y, z) = (−0.48, 0.00, 0.88). Along it, the static permittivity with the cell held is 11.4, and the stiffness against stretching is 79 GPa. A shear thickness vibration's k² is up to 4.0%, with the normal along (x, y, z) = (−0.13, 0.49, 0.86). Its motion is along (x, y, z) = (0.65, 0.70, −0.31), with an e of 0.31 C/m² in size and a stiffness at zero field of 21.6 GPa. The static permittivity along that normal is 11.7.", "In a film that its substrate holds in the plane, the transverse coefficient e₃₁,f, which is the charge on its faces for a stretch in the plane, is up to 0.39 C/m² in size, with the film's normal along (x, y, z) = (0.98, 0.00, 0.20). With that normal, e₃₁,f is +0.39 C/m² for a stretch along (x, y, z) = (0.00, 1.00, 0.00), against +0.30 for one across that. Of the +0.39, −0.73 comes from the electrons with the atoms held, and +1.12 from the atoms' shifts. The harvesting figure e₃₁,f²/ε is up to 1.3 GPa, with the normal along (x, y, z) = (0.98, 0.00, 0.21), where the film's relative permittivity is 12.9.", "In size, the largest longitudinal d is 8.3 pC/N, along (x, y, z) = (−0.48, 0.00, 0.87). The largest voltage coefficient g of a plate with electrodes on its faces, which is d over the free crystal's permittivity, both along its normal, is 79.1 mV m/N, along (x, y, z) = (−0.46, 0.00, 0.89). The largest shear coefficient of any cut is 14.5 pC/N in size, with the field along (x, y, z) = (0.43, 0.00, 0.90), and the shear in the plane normal to the field. The hydrostatic coefficient, which is the polarisation that an equal pressure on all sides gives, is 0.6 pC/N in size.", "The lowest vibration at Γ, at 19 cm⁻¹, is too near zero to tell whether the crystal would distort."]}, "run_times": {"this_property": ["r²SCAN+rVV10 finite-difference Γ-point phonons with their ground state (8 atoms, 120 k-points): 3.6 min on 16 vCPUs (Intel Xeon).", "r²SCAN DFPT permittivity and Born charges with their ground state (8 atoms, 120 k-points, 945-point k-mesh for the density and further k-points of its own for the field's response): 2.2 min on 16 vCPUs (AMD EPYC).", "r²SCAN+rVV10 single point with Berry-phase polarisation, 9 runs (8 atoms, 320 k-points): 9 to 56 s each on 16 vCPUs, summing to 3.6 min.", "Together these used 2.5 vCPU-hours."]}}